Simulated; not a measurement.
{"formula": "Na2PbHf3O8", "space_group": "R3m", "property": "electric field gradients and quadrupole couplings", "method": {"name": "r²SCAN", "program": "dft", "known_error": "In our tests on 74 crystals, 83 quadrupole couplings of various elements lay typically 10% from the measured ones, and within 25% four times in five, though small ones can be far off."}, "notes": ["The gradients are for atoms at rest. Vzz is the tensor's principal value of largest size. A coupling is the size of eQVzz/h, for the isotope's tabulated quadrupole moment Q (Stone, IAEA, INDC(NDS)-0833, 2021). A site's number counts its element's sites in the structure's order.", "Spin–orbit coupling is left out, which can move the gradients at and beside Pb and Hf. In our tests it moved some heavy elements' by next to nothing, and Bi's in Bi₂Se₃ by over half.", "We haven't compared a gradient at Pb with measurement, so the known error doesn't cover it.", "The remaining notes are on the crystal's structure and ground state.", "The gap in r²SCAN is typically 20 to 30% too narrow, by our tests.", "With spin–orbit coupling a gap in r²SCAN is usually too narrow, so it needn't be nearer the real one than the gap without."], "caution": "Some of these results are doubtful; see the notes after them.", "structure": {"cell": {"a": 6.437, "c": 17.432}, "sites": [["Na", "3a", 0, 0, 0], ["Na", "3a", 0, 0, 0.3799], ["Pb", "3a", 0, 0, 0.6211], ["Hf", "9b", 0.169, 0.831, 0.8314], ["O", "3a", 0, 0, 0.2304], ["O", "3a", 0, 0, 0.7755], ["O", "9b", 0.1489, 0.8511, 0.1043], ["O", "9b", 0.1827, 0.8173, 0.5631]], "relaxed_in": "r²SCAN", "starting_structure": "a calculated one from the Alexandria database"}, "values": {"sites": {"Na1": {"Vzz_1e21_V_per_m2": -1.3, "asymmetry": 0.0, "Vzz_axis": "along c", "isotope": "23Na", "quadrupole_coupling_size_MHz": 3.28, "highest_NQR_line_MHz": 1.64}, "Na2": {"Vzz_1e21_V_per_m2": 0.28, "asymmetry": 0.0, "Vzz_axis": "along c", "isotope": "23Na", "quadrupole_coupling_size_MHz": 0.699, "highest_NQR_line_MHz": 0.35}, "Pb": {"Vzz_1e21_V_per_m2": -4.06, "asymmetry": 0.0}, "Hf": {"Vzz_1e21_V_per_m2": 28.7, "asymmetry": 0.51, "isotope": "177Hf", "quadrupole_coupling_size_MHz": 2336, "highest_NQR_line_MHz": 487}, "O1": {"Vzz_1e21_V_per_m2": -1.35, "asymmetry": 0.0, "isotope": "17O", "quadrupole_coupling_size_MHz": 0.837, "highest_NQR_line_MHz": 0.251}, "O2": {"Vzz_1e21_V_per_m2": -1.7, "asymmetry": 0.0, "isotope": "17O", "quadrupole_coupling_size_MHz": 1.05, "highest_NQR_line_MHz": 0.316}, "O3": {"Vzz_1e21_V_per_m2": -2.05, "asymmetry": 0.53, "isotope": "17O", "quadrupole_coupling_size_MHz": 1.27, "highest_NQR_line_MHz": 0.363}, "O4": {"Vzz_1e21_V_per_m2": 2.14, "asymmetry": 0.95, "isotope": "17O", "quadrupole_coupling_size_MHz": 1.33, "highest_NQR_line_MHz": 0.353}}}, "ground_state": {"method": "r²SCAN", "program": "dft", "energy_above_hull_meV_per_atom": 85, "magnetic_order": "none"}, "notes_on_the_results": {"notes": ["Where the asymmetry is near 1, Vzz's sign and axis say little."]}, "run_times": {"this_property": ["r²SCAN single point with electric field gradients (14 atoms, 6×6×6 k-mesh): 21 s on 4 vCPUs (Intel Xeon)."]}}